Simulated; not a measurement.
{"formula": "K2NdYS4", "space_group": "P2/m", "property": "refractive index and optical absorption", "method": {"name": "r²SCAN+rVV10 by independent particles, moved to HSE06's gap, without excitons, local fields, phonons or spin–orbit coupling", "program": "our DFT code", "known_error": "We have no test with 4f electrons held in the core, and in our tests on 54 other crystals with direct gaps over 1.2 eV, it missed the refractive index measured below the gap by 3% on average."}, "notes": ["The 4f electrons of Nd are held in the core, so every transition from or to them is missing, and the real crystal can absorb light below these onsets.", "The onsets share the error of HSE06's gap. In our tests on six semiconductors with 4f electrons in the core, HSE06's gap was narrower than the measured one, mostly an edge of absorption, by 0.35 eV on average and by up to 0.6.", "The remaining notes are on the crystal's structure and ground state.", "Nd is calculated as trivalent, with its 4f electrons held in the core, so their moment and levels are left out. Its PAW file is pslibrary's, regenerated with an added f projector that was set by agreement with VASP.", "The gap in r²SCAN+rVV10 is usually too narrow, but the 4f levels that are left out, above all Pr's and Tb's, can really lie inside a wide gap, and make the real one narrower still."], "values": {"refractive_index_at_long_wavelengths": 2.16, "electronic_permittivity": 4.67, "refractive_index_at_589_nm": 2.26, "refractive_index_at_589_nm_by_polarisation": {"perpendicular to the ab plane": 2.17, "along b": 2.31, "along a": 2.31}, "birefringence_at_long_wavelengths": 0.109, "birefringence_at_589_nm": 0.138, "abbe_number": 14, "onset_of_direct_absorption_at_1_per_μm_eV": 3.66, "onset_above_band_gap_eV": 0.5, "onset_of_direct_absorption_at_10_per_μm_eV": 3.84, "direct_absorption_at_589_nm_per_μm": 0, "efficiency_of_an_ideal_solar_cell_0.5_μm_thick_by_direct_absorption_percent": 0.9}, "structure": {"cell": {"a": 7.102, "b": 4.099, "c": 7.654, "beta": 108}, "sites": [["K", "1a", 0, 0, 0], ["K", "1e", 0.5, 0.5, 0], ["Nd", "1f", 0, 0.5, 0.5], ["Y", "1g", 0.5, 0, 0.5], ["S", "2m", 0.2441, 0, 0.7093], ["S", "2n", 0.272, 0.5, 0.2941]], "relaxed_in": "r²SCAN+rVV10", "starting_structure": "a calculated one from the Alexandria database"}, "ground_state": {"method": "r²SCAN+rVV10", "program": "our DFT code", "energy_above_hull_meV_per_atom": 5, "magnetic_order_without_4f_moments": "none"}, "notes_on_the_results": {"notes": ["Every transition is moved up by 0.60 eV, which makes the least direct gap 3.17 eV, as in HSE06. That is also its band gap, to within 0.02 eV.", "The transition across r²SCAN+rVV10's least direct gap, at Γ, is weak: its Kane energy 2|p|²/m is 0.07 eV, as a mean over polarisations. That is summed over the 2 transitions within about 0.03 eV of the lowest. The first transition at that point whose mean Kane energy is 1 eV or more lies 0.63 eV higher.", "Direct absorption that is under 1 per μm, but can still matter in a thick piece, begins at the least direct gap of 3.17 eV.", "Some polarisation reaches 1 per μm at 3.62 eV, and at 3.74 eV all of them do, a spread of 0.12 eV. The first polarisation lies along b and the last at 6° from c, 90° apart.", "Up to 10 eV, the mean ε₂, smoothed by 0.1 eV, has peaks of 6.5 at 4.5 eV, 7.9 at 7.2 eV and 7.2 at 8.0 eV.", "Sunlight (AM1.5G) offers 1.2 mA/cm² above the band gap of 3.16 eV, of which a film 500 nm thick on a mirror, with no reflection at its front, absorbs 0.3. With only the radiative loss of a perfect absorber with that gap, a film's efficiency would be 0.9%."]}, "run_times": {"this_property": ["Our DFT code, HSE06 single point with band energies (8 atoms, 50 k-points, bands at 5 k-points): 2.2 min on 16 vCPUs (Intel Xeon).", "Our DFT code, r²SCAN+rVV10 single point with independent-particle optics (8 atoms, 80 k-points, 81 bands, k·p interpolation between the k-points): 49 s on 4 vCPUs (Intel Xeon).", "Our DFT code, r²SCAN+rVV10 single point with independent-particle optics (8 atoms, 80 k-points, 1 k-point for the optics, 28 empty bands): 33 s on 4 vCPUs (Intel Xeon).", "Together these used 41 vCPU-minutes."]}}